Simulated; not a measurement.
{"material": "amorphous Lu₀.₆Y₀.₄O₁.₂₉N₀.₁₄ on 4H-SiC", "family": "amorphous insulators on GaN and silicon carbide", "design": {"channel": "4H-SiC", "host": "Lu", "guest": "Y", "share": 0.4, "nitrogen": 0.1}, "what": "band alignment of amorphous Lu₀.₆Y₀.₄O₁.₂₉N₀.₁₄ on 4H-SiC(0001)", "method": "The line-up is the mean of 10 stacks in r²SCAN, and the insulator's edges are the median of 6 vibrating cells in dielectric-dependent PBE0. All were quenched with the learned potential PET-MAD. The channel's edges are HSE06's, with spin–orbit coupling. The code is our DFT code, but for the channel's lattice and spin–orbit shift and the permittivity, which are VASP's. The interfaces are abrupt, with no interlayer. A stack has a gap if r²SCAN gives it over 0.3 eV at its one k-point. The others are averaged in, and the barriers are unsound if they are the majority. The optical permittivity is from r²SCAN in VASP.", "check_against_measurements": {"summary": "Barriers for holes were compared with 18 photoemission values from three groups, mostly of simple oxides on GaN. A change of insulator within one group's values was 0.63 eV off, against 1.03 eV for predicting no change, but among the metal oxides alone it was hardly better than predicting no change. Barriers for electrons failed the same check (1.6 eV off, no better than no change), and oxynitrides, the interface's own dipole and the other properties are unchecked.", "properties": {"barrier for holes": {"bar": "missed, with an error in a change of 0.63 eV, where 0.5 was allowed and predicting no change gives 1.03", "least_change_taken_as_resolved": "0.65 eV"}}, "failed": {"barrier for electrons": "an error in a change of 1.63 eV, against a bar of 0.50 and 1.60 for predicting no change"}}, "known_limit": "Against 12 measured cases on GaN and SiC, ten of this method's conduction edges were within about 0.8 eV, as often high as low. MgO's was about 3 eV too low, and that of an oxide of Al and Ti 1.5 eV too high. So a change in the barrier for electrons between insulators was no better than predicting none.", "caveats": ["By our own rule, a cell is partly crystallised if its cations' strongest Bragg peak is over half a perfect crystal's. Glassy ones have 0.15 to 0.4 of it, and some lie between.", "The hybrid's gaps of these glasses can miss those of real films by about 2 eV either way. Silica's is 9.9 eV against a measured 8.9 (Afanas'ev and Stesmans, 2000), and MgO's barriers on GaN are 2.3 eV for holes and 0.1 for electrons, against a measured 1.2 and 2.8 (Supardan and colleagues, 2019)."], "percent_of_stacks_with_a_gap": 100.0, "channel_gap_ev": 3.137, "values": {"electron_barrier_ev": 0.144, "hole_barrier_ev": 1.163, "insulator_gap_ev": 4.445, "density_g_cm3": 7.503, "optical_permittivity": 3.956}, "standard_errors_of_sampling": {"electron_barrier_ev": 0.205, "hole_barrier_ev": 0.113, "insulator_gap_ev": 0.191, "density_g_cm3": 0.061, "optical_permittivity": 0.03}, "partly_crystallised_but_counted_with_the_rest": {"stacks": "2 of 10", "cells_of_the_glass": "2 of 6"}, "definitions": "The barrier for holes is the channel's valence edge less the insulator's, and that for electrons is the insulator's conduction edge less the channel's. By our own rule, the glass's valence edge passes over one filled level for every 20 anions, which in oxides usually puts it 0.2 to 0.7 eV under the highest, and with nitrogen can put it further. Its conduction edge passes over up to as many empty levels that are spread over fewer than ten atoms.", "run_times": ["r²SCAN and HSE06 on the channel's crystal in our DFT code (8 atoms): 8 s on 16 vCPUs (Intel Xeon).", "melt, quench and vibrations of the glass with PET-MAD, 6 runs (97 atoms): 1,610 to 1,893 s each on 4 vCPUs (AMD EPYC).", "r²SCAN relaxation of the glass in our DFT code, 6 runs (97 atoms): 231 to 639 s each on 16 vCPUs (AMD EPYC, Intel Xeon).", "levels of the glass in our DFT code, once with HSE06 and twice with dielectric-dependent PBE0, 6 runs (97 atoms): 412 to 849 s each on 16 vCPUs (AMD EPYC, Intel Xeon).", "melt and quench of the insulator on the channel with PET-MAD, 10 runs (272 atoms): 753 to 1,747 s each on 16 vCPUs (AMD EPYC, Intel Xeon).", "r²SCAN relaxation of the stack in our DFT code, 10 runs (368 atoms): 267 to 894 s each on 16 vCPUs (AMD EPYC, Intel Xeon)."]}